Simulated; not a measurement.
{"formula": "SiSe2", "space_group": "P2_1/c", "property": "core-level binding energy in X-ray photoemission", "of": {"line": "Se 3d5/2"}, "method": {"name": "HSE06 without the valence electrons' spin–orbit coupling, with a core electron taken out of one atom in a supercell of 72 atoms, and the valence electrons relaxed (ΔSCF)", "program": "dft", "known_error": "In our tests without moments, this calculation in HSE06 put 15 measured lines of elements past Ti too low by 0.4 to 2.8 eV, so only differences between one element's crystals should be set against measurements."}, "notes": ["The hole leaves the supercell charged. The DFT code adds 0.30 eV for its periodic images, with the electrons' permittivity of 4.6 to 5.4 that it gives in r²SCAN.", "Counted from the valence band's top, an energy tells as much of that top as of the atom's charge, and a spectrum that is counted from the Fermi level would lie higher.", "The sites of Se are numbered as the structure lists them, and a value without a site is the mean over its atoms.", "The energies are the calculation's own, with no measured line to set their scale. In the supercell, the DFT code's search for a lower state of the electrons was off. Satellites, vibrations and surfaces are left out.", "The remaining notes are on the crystal's structure and ground state.", "The gap in r²SCAN+rVV10 is typically 20 to 30% too narrow, by our tests."], "structure": {"cell": {"a": 6.302, "b": 16.984, "c": 6.173, "beta": 100.23}, "sites": [["Si", "4e", 0.1231, 0.0644, 0.1221], ["Si", "4e", 0.3649, 0.1951, 0.3578], ["Se", "4e", 0.0084, 0.0488, 0.7524], ["Se", "4e", -0.0024, 0.6809, 0.2584], ["Se", "4e", 0.4929, 0.1918, 0.7288], ["Se", "4e", 0.4856, 0.0778, 0.2434]], "relaxed_in": "r²SCAN+rVV10", "starting_structure": "a calculated one from the Materials Cloud three-dimensional crystals database, as copied in the data set Massive Atomic Diversity"}, "values": {"binding_energy_from_the_valence_band_top_eV": 52.64, "binding_energy_from_the_valence_band_top_by_site_eV": {"Se1": 52.62, "Se2": 52.66, "Se3": 52.64, "Se4": 52.63}, "counted_from": "the valence band's top"}, "ground_state": {"method": "r²SCAN+rVV10", "program": "dft", "energy_above_hull_meV_per_atom": 0, "magnetic_order": "none"}, "notes_on_the_results": {"notes": ["The same calculation in plain r²SCAN gives a mean of 53.99 eV. Part of that difference is the core's own, and alike in all of the element's crystals."]}, "run_times": {"this_property": ["HSE06 single point (24 atoms, 9 k-points): 32 s on 16 vCPUs (AMD EPYC).", "r²SCAN DFPT permittivity and Born charges with their ground state (24 atoms, 30 k-points, 30-point k-mesh for the density and further k-points of its own for the field's response): 68 s on 16 vCPUs (AMD EPYC).", "pydefect, image-charge correction: 1 s on 4 vCPUs (AMD EPYC).", "HSE06 ΔSCF core-level binding energy from a ground state and a spin-polarised core-hole run, 4 runs (72 atoms, 3 k-points): 46 to 86 min each on 32 vCPUs (Intel Xeon), summing to 3.9 h.", "r²SCAN+rVV10 single point (24 atoms, 9 k-points): 11 s on 4 vCPUs (AMD EPYC).", "r²SCAN single point (24 atoms, 9 k-points): 17 s on 4 vCPUs (AMD EPYC).", "r²SCAN ΔSCF core-level binding energy from a ground state and a spin-polarised core-hole run, 4 runs (72 atoms, 3 k-points): 2.1 to 2.2 min each on 16 vCPUs (AMD EPYC), summing to 8.7 min.", "Together these used 127 vCPU-hours."]}}